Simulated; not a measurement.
{"formula": "Ca2BiScO6", "space_group": "P2_1/c", "property": "vacancy", "of": {"defect": "O vacancy", "site": ["O", "4e", 0.3605, 0.2, 0.0573], "charge": 0}, "method": {"name": "r²SCAN supercell, relaxed in a fixed cell", "program": "dft", "known_error": "In 25 pure metals the vacancy's energy was 0.3 eV from the measured one on average and up to 1.1 eV off, and O's in twelve oxides 0.8 eV and up to 1.9; no alloy or metallic compound was checked, and of magnetic compounds only two oxides, whose O vacancies were 0.3 and 0.9 eV too high."}, "notes": ["It is in a supercell of 80 atoms that repeats every 11.1 Å.", "In the compound the chemical potential of O is at most its element's, and wherever it is lower, the vacancy costs less by as much.", "Only the neutral defect was calculated, though in a crystal with a gap a charged one may cost less.", "An element's sites are numbered in the order in which the structure lists them.", "The values leave out spin–orbit coupling.", "The remaining notes are on the crystal's structure and ground state.", "The gap in r²SCAN is typically 20 to 30% too narrow, by our tests."], "values": {"formation_energy_with_its_atom_put_in_its_element_eV": 2.76, "the_same_with_no_atom_moved_eV": 4.25, "element_as": "O₂ molecules", "change_of_net_moment_muB": 0.0}, "structure": {"cell": {"a": 5.57, "b": 5.769, "c": 9.739, "beta": 124.76}, "sites": [["Ca", "4e", 0.2655, 0.0553, 0.7502], ["Bi", "2a", 0, 0, 0], ["Sc", "2d", 0.5, 0, 0.5], ["O", "4e", 0.1396, 0.0437, 0.2495], ["O", "4e", 0.2542, 0.7001, 0.0583], ["O", "4e", 0.3605, 0.2, 0.0573]], "relaxed_in": "r²SCAN", "starting_structure": "a calculated one from the Alexandria database"}, "ground_state": {"method": "r²SCAN", "program": "dft", "energy_above_hull_meV_per_atom": 0, "magnetic_order": "none"}, "notes_on_the_results": {"notes": ["Of the sites that DFT relaxed, the cheapest is O3.", "Relaxing moves the nearest atoms: 1 Bi by 0.17 Å inwards; 1 Sc by 0.20 Å outwards; 1 Ca by 0.18 Å outwards.", "The crystal's gap in r²SCAN is 2.69 eV, and the vacancy leaves 2.0 electrons in it, about 1.0 eV above the valence band.", "A learned potential (PET-OMat) gave DFT its first guesses, and found no other low minimum by pushing the atoms around this vacancy. Also relaxed: O2, 0.03 eV higher (its largest move is Ca's 0.20 Å and its highest filled level lies about 1.1 eV above the valence band); O1, 0.06 eV higher (its largest move is Ca's 0.22 Å and its highest filled level lies about 1.0 eV above the valence band)."]}, "run_times": {"this_property": ["The learned potential PET-OMat, relaxations of a supercell with a vacancy (79 atoms, 3 defect positions): 53 s on 16 vCPUs (Intel Xeon).", "r²SCAN relaxation in a fixed cell, 4 runs (6 k-points): from 29 s to 37 s (both of those: 79 atoms, 6 steps) on 16 vCPUs (AMD EPYC), summing to 2.2 min.", "r²SCAN single point, 12 runs (79 atoms): from 17 s (6 k-points) to 42 s (16 k-points) on 16 vCPUs, summing to 6.3 min.", "r²SCAN single point, 2 runs (20 atoms): 14 s (24 k-points) and 17 s (64 k-points) on 4 vCPUs.", "Together these used 2.5 vCPU-hours.", "Its runs, timed or not, include those on the perfect crystal, but not any shared ones behind its element's energy."]}}